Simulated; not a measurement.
{"formula": "LiYS2", "space_group": "R-3m", "property": "lattice thermal conductivity", "of": {"temperature_K": 300}, "method": {"name": "the phonons' Boltzmann equation with three-phonon, four-phonon and isotope scattering, and wave-like tunnelling between branches, on forces from r²SCAN", "program": "The DFT code, phono3py 4.13 and FourPhonon 1.3, with our own scripts for the force constants", "known_error": "In our tests near 300 K, some in PBEsol, crystals that were too anharmonic for this method or had imaginary modes came out at 0.3 to 4 times the measured value."}, "notes": ["The crystal is taken as perfectly ordered, and any mixing of its elements on one kind of site, as in a solid solution, would usually lower the conductivity, and greatly if their masses differ widely.", "Wavevectors q are in the reciprocal axes of the conventional cell.", "The remaining notes are on the crystal's structure and ground state.", "The gap in r²SCAN is typically 20 to 30% too narrow, by our tests."], "caution": "Some of these results are doubtful; see the notes after them.", "structure": {"cell": {"a": 3.909, "c": 18.524}, "sites": [["Li", "3a", 0, 0, 0], ["Y", "3b", 0, 0, 0.5], ["S", "6c", 0, 0, 0.2499]], "relaxed_in": "r²SCAN", "starting_structure": "a calculated one from the Materials Project"}, "values": {"conductivity_W_per_m_K": null}, "ground_state": {"method": "r²SCAN", "program": "dft", "energy_above_hull_meV_per_atom": 0, "magnetic_order": "none"}, "notes_on_the_results": {"notes": ["The conductivity isn't settled, since at 300 K the calculated widths of its phonons are on average 12.4% of their frequencies, and we trust this perturbation theory only up to 8%. Without four-phonon scattering, whose calculated rates are unsure once they are so high, the mean width would be 3.8%. The fitted force constants give no imaginary phonon.", "The solution itself came to 1.92 W/(m K), as a mean over directions. That and the figures below may be far off, and count as no values. In our tests, crystals that were too anharmonic mostly came out at 0.4 to 0.9 times their measured conductivities, but CuI at 4 times. The force constants were fitted to the forces in 108 randomly displaced supercells, with Born charges found by perturbation theory with r²SCAN.", "By direction, the solution came to 2.26 W/(m K) in the plane of a and b, and 1.24 along c.", "The heat capacity is 1.87 MJ/(m³ K). In displacements as large as classical thermal motion's, the cubic forces are 19% of the harmonic ones. The strongest bonds set that figure, which says little of a loosely held atom. Over all the modes, most of which carry little heat, the phonons' widths are on average 12.4% of their frequencies, and would be 3.8% without four-phonon scattering. Four-phonon collisions make 24% of the scattering of those that carry the heat.", "Half of the heat is carried by phonons below 79 cm⁻¹, and nine tenths below 255, in a spectrum that reaches 360. Half is carried by free paths of over 7.4 nm, in modes that hold 1.7% of the heat capacity. Half is carried by phonons that are faster than 3.0 km/s, and half by those that live longer than 2.5 ps. These medians follow whichever modes still carry the heat, so more scattering can raise them.", "By frequency, in steps of 50 cm⁻¹ from zero, the shares of the heat are 32, 35, 16, 2, 5 and 8%, with 3% above 300. By branch, counted from the lowest at each wavevector, the first 6 carry 13, 40, 30, 1, 0 and 0%, and the other 6 together 16%.", "These are the 8 modes with the largest shares of the heat on this mesh of 3,249 wavevectors, each with its number of equivalent wavevectors, its frequency, speed and lifetime, and their joint share: branch 3 at q = (1/19, 0, 0), ×6, 32 cm⁻¹, 6.0 km/s, 16 ps, 5.4%; branch 3 at q = (0, 0, 1/3), ×2, 29 cm⁻¹, 4.7 km/s, 32 ps, 2.9%; branch 1 at q = (1/19, 0, 1/3), ×6, 26 cm⁻¹, 3.2 km/s, 29 ps, 2.6%; branch 2 at q = (1/19, 0, 0), ×6, 19 cm⁻¹, 3.6 km/s, 19 ps, 2.3%; branch 2 at q = (1/19, 0, 1/3), ×6, 26 cm⁻¹, 3.3 km/s, 21 ps, 2.1%; branch 2 at q = (0, 1/19, 1/3), ×6, 26 cm⁻¹, 3.4 km/s, 21 ps, 2.1%; branch 2 at q = (1/19, 1/19, 2/3), ×12, 49 cm⁻¹, 2.9 km/s, 14 ps, 1.5%; branch 2 at q = (1/19, 1/19, 0), ×6, 33 cm⁻¹, 3.6 km/s, 15 ps, 1.4%. The modes nearest Γ also stand for the longer waves that the mesh misses, so their shares, and those of the lowest frequencies, depend on the mesh. The four-phonon rates are sampled at random, so the lifetime and share of a mode that is scattered mostly that way can be far off.", "It would be 41% higher without four-phonon scattering, the same with one isotope of each element, and the same by relaxation times. Tunnelling between modes gives 11% of it, or 0.20 W/(m K), which is left out of the shares of the heat above. Our own correction for the longest sound waves, which phono3py's mesh samples poorly, gives 8% of the conductivity. In grains of 100 nm, whose walls scatter every phonon, it is 1.63 W/(m K), or 85% as much. That includes 0.20 W/(m K) of tunnelling, which was calculated again with the walls' scattering added to the modes' widths. Of the heat in those grains, tunnelling aside, half is carried below 85 cm⁻¹ and nine tenths below 268, and the lowest three branches carry 79%. With tunnelling, the conductivity within such a grain is 1.96 W/(m K) along a, 1.96 along b and 0.98 along c. Tunnelling isn't calculated again for the mean values without four-phonon scattering and with one isotope of each element, but is held at 0.20 W/(m K).", "By the fitted force constants, the lowest optical mode at Γ is 141 cm⁻¹, moving the atoms mostly perpendicular to c, with 91% of its kinetic energy on Li; and the lowest mode of the waves that double the cell, at q = (0, 0, 3/2), is 46 cm⁻¹, moving the atoms mostly perpendicular to c, with 64% of its kinetic energy on Y and 36% on S. A mode can be low because its atoms are heavy, so these shares needn't show which atom is held most loosely.", "At 300 K its phonons are strongly damped. Heat then also shifts their frequencies, which is left out, and can change the value by a third or more.", "A separate calculation of its harmonic spectrum, by frozen waves, found no imaginary mode at its own wavevectors."]}, "run_times": {"this_property": ["Drawing of randomly displaced supercells: 1 s on 4 vCPUs (Intel Xeon).", "r²SCAN single point, 16 runs: from 7 s (28 atoms, 18 k-points) to 14 s (32 atoms, 18 k-points) on 16 vCPUs (AMD EPYC), summing to 2.8 min.", "r²SCAN single point, 96 runs: from 9 s (28 atoms, 2×2×2 k-mesh) to 24 s (32 atoms, 12 k-points) on 4 vCPUs (AMD EPYC), summing to 23 min.", "r²SCAN DFPT permittivity and Born charges with their ground state (4 atoms, 108 k-points, further k-points of its own for the field's response): 14 s on 4 vCPUs (AMD EPYC).", "phono3py and FourPhonon, phonon Boltzmann transport with three-phonon scattering and randomly sampled four-phonon processes, after a fit of force constants to given forces (4 atoms, 3,249 three-phonon q-points): 2.2 min on 16 vCPUs (AMD EPYC).", "Together these used 2.9 vCPU-hours."]}}